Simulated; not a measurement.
{"formula": "Ca3Ce2ThAs6", "space_group": "C2/m", "property": "electric field gradients and quadrupole couplings", "method": {"name": "r²SCAN+rVV10", "program": "dft", "known_error": "In our tests on 74 crystals, 83 quadrupole couplings of various elements lay typically 10% from the measured ones, and within 25% four times in five, though small ones can be far off."}, "notes": ["The gradients are for atoms at rest. Vzz is the tensor's principal value of largest size. A coupling is the size of eQVzz/h, for the isotope's tabulated quadrupole moment Q (Stone, IAEA, INDC(NDS)-0833, 2021). A site's number counts its element's sites in the structure's order.", "Spin–orbit coupling is left out, which can move the gradients at and beside Ce and Th. In our tests it moved some heavy elements' by next to nothing, and Bi's in Bi₂Se₃ by over half.", "We haven't compared a gradient at Th with measurement, so the known error doesn't cover it.", "The remaining notes are on the crystal's structure and ground state.", "r²SCAN leaves the 4f electron of trivalent Ce at the Fermi level, which can make an insulator a metal. A partly filled 4f shell has several states in r²SCAN, and a calculation can end in one that is up to 0.1 eV per atom above the lowest."], "caution": "The crystal's structure or ground state is in some doubt; see the notes after the results.", "structure": {"cell": {"a": 7.353, "b": 12.74, "c": 7.241, "beta": 109.79}, "sites": [["Ca", "2a", 0, 0, 0], ["Ca", "4g", 0, 0.3337, 0], ["Ce", "4h", 0, 0.1668, 0.5], ["Th", "2d", 0, 0.5, 0.5], ["As", "4i", 0.2418, 0, 0.7376], ["As", "8j", 0.2478, 0.3313, 0.7371]], "relaxed_in": "r²SCAN+rVV10", "starting_structure": "a calculated one from the Alexandria database"}, "values": {"sites": {"Ca1": {"Vzz_1e21_V_per_m2": -0.51, "asymmetry": 0.31, "isotope": "43Ca", "quadrupole_coupling_size_MHz": 0.504, "highest_NQR_line_MHz": 0.107}, "Ca2": {"Vzz_1e21_V_per_m2": -0.41, "asymmetry": 0.4, "isotope": "43Ca", "quadrupole_coupling_size_MHz": 0.407, "highest_NQR_line_MHz": 0.086}, "Ce": {"Vzz_1e21_V_per_m2": null}, "Th": {"Vzz_1e21_V_per_m2": 8.86, "asymmetry": 0.03, "isotope": "229Th", "quadrupole_coupling_size_MHz": 666, "highest_NQR_line_MHz": 200}, "As1": {"Vzz_1e21_V_per_m2": 2.0, "asymmetry": 0.78, "Vzz_axis": "at 48° to its shortest bond (to Ce)", "isotope": "75As", "quadrupole_coupling_size_MHz": 15.1, "highest_NQR_line_MHz": 8.26}, "As2": {"Vzz_1e21_V_per_m2": 1.92, "asymmetry": 0.78, "Vzz_axis": "at 48° to its shortest bond (to Ce)", "isotope": "75As", "quadrupole_coupling_size_MHz": 14.5, "highest_NQR_line_MHz": 7.94}}}, "ground_state": {"method": "r²SCAN+rVV10", "program": "dft", "energy_above_hull_meV_per_atom": 1, "magnetic_order": "none"}, "notes_on_the_results": {"notes": ["In 10²¹ V/m², Vzz comes out as +3.97 (asymmetry 0.03) at Ce. That isn't given as a value, since the f shell may be partly filled, and this calculation can't be relied on for which of its orbitals are filled.", "By Löwdin's projections, As1's p orbital along the axis of Vzz holds 1.32 electrons, and the two across it 1.33 each on average; As2's p orbital along the axis of Vzz holds 1.31 electrons, and the two across it 1.33 each on average. These counts move charge from anions to cations, so they compare only between sites with like neighbours, and to about 0.03 electron. In our tests an imbalance of under 0.2 electron followed the gradient poorly.", "The remaining notes are on the crystal's structure and ground state.", "At its size, the gap in r²SCAN+rVV10 is typically 20 to 40% too narrow, by our tests, and can be under half the real one.", "Its Ce comes out tetravalent, with no moment, which is doubtful in a compound without N, O, F or Cl: in our tests Ce was trivalent in all 30 such compounds that had a gap and a measured structure, though most of their formulas ask for that. So the real crystal, if it exists, may have moments on Ce, and then a narrower gap or none, whatever the method's usual error."]}, "run_times": {"this_property": ["r²SCAN+rVV10 single point with electric field gradients (12 atoms, 5×5×5 k-mesh): 25 s on 16 vCPUs (AMD EPYC).", "r²SCAN+rVV10 single point (12 atoms, 5×5×5 k-mesh): 26 s on 16 vCPUs (AMD EPYC).", "Together these used 14 vCPU-minutes."]}}